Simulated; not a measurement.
{"fragment": "HCOO", "formula": "CHO2", "covered_by": "Br*, 6 in the cell, or 5.3 a nm²", "face": "Mo(110)", "about": "Part of a network of reactions for the thermal atomic layer deposition of Mo on itself. The slab was cut from the crystal at rev-vdW-DF2's lattice (a = 3.149 Å), and is 6.7 Å thick, with its lowest 50% of atoms held. In rev-vdW-DF2's tests of this slab with Cl, CO and an adatom, a finer k-mesh than the energies' moved an energy of adsorption by up to 0.03 eV (1.5%), a wider cell (where the site was the same) by 0.02 eV (0.8%), and more held layers by 0.02 eV (0.9%), where the percentages are of those energies' mean size. ", "method": "Plane-wave PAW DFT in our DFT code. rev-vdW-DF2 made the structures and vibrations, from starts that learned potentials proposed, and r²SCAN+rVV10, optB88-vdW and RPBE are single points on those structures. optB88-vdW is close kin to rev-vdW-DF2, so their agreement shows little. RPBE has no dispersion, so it binds large fragments too weakly, to the slab and to each other. A star marks what is adsorbed. Energies are electronic, with no zero-point energy unless they say so. PET-MAD ran with D3 dispersion. The slab is Mo64, with its lowest 32 atoms held, in a cell of 1.12 nm² by 22.5 Å, with a dipole correction. Its k-mesh is 2×2 shifted for structures and 3×3 for energies, which are extrapolated from a Gaussian smearing of 0.2 eV. Each energy had a search for lower electronic states. rev-vdW-DF2's also tested for a magnet, and the other methods have spin only where it found one. In a bond or a structure the slab's atoms are marked (s) and the layer's (l), and z is from the slab's highest atom under the layer alone. Atoms count as bonded within 1.22 times the sum of their covalent radii plus 0.1 Å, and hollows of different stacking aren't told apart. Wavenumbers are with the slab held still, so by the reduced mass the stretch of a bond to one of its atoms is too low, by up to about half where that atom is much the lighter. The layer is held still too, so the stretch of a heavy atom's bond to one of its light atoms can be several times too low. The layer's copies are spectators, and whatever the equation names is added to them. Every structure has that same count, which stay whole on the slab but are arranged anew, and its energy is taken against the layer alone, as its own search arranged it, which needn't be the lowest way. What is added can squeeze the spectators into the rest of a small cell, which can cost more than on a wide face at this coverage. Only a metal atom that is added, bare or in a complex, may bond to spectators, and not if one of its ligands is their like. Any other bond to one counts as another species, and so as another step. Whether such a layer would form, or last at a process's temperature, isn't tested here.", "the_layer_alone_in_rev-vdW-DF2": {"copies_by_their_bonds": {"Br to 3 Mo": 6}}, "known_errors": ["Against 9 binding energies of H, O and small molecules on Ru, Rh and Ir, derived from measurements, the mean absolute error was 0.33 eV (29% of the mean size) in rev-vdW-DF2, 0.49 (43%) in r²SCAN+rVV10, 0.33 (29%) in optB88-vdW and 0.29 (25%) in RPBE. In rev-vdW-DF2, all of them were too strong. RPBE's error is mostly that of NH₃ and two alkanes, which it binds too weakly or not at all. In rev-vdW-DF2, 7 differences between them of over 0.2 eV (0.61 on average) were 25% off, and 100% had the right sign. So rev-vdW-DF2 missed our pass mark (0.2 eV and 25%, with differences under 50% off and 85% right in sign). Trends between faces are barely tested. No measured case had a halogen, a precursor or a large ligand, or was on Mo or a compound.", "That check is of clean faces. Among spectators only two values were checked, water's binding among O on Ru and CO's barrier to burning among O on Rh (with 0.44 of a layer, against the measured 0.5), and the mean absolute error was 0.18 eV (20% of the mean size) in rev-vdW-DF2, 0.33 (37%) in r²SCAN+rVV10, 0.18 (21%) in optB88-vdW and 0.27 (30%) in RPBE. These are too few for a pass.", "A lower arrangement may exist. A fragment that is no step's reactant has seldom had such a start.", "Of 161 random states and tops on covered faces, a search twice as long from another seed found one lower by over 0.1 eV for 29 (18%), by 1.12 eV at most, and only a higher one for 25. It found one for 1 of the 2 that had none.", "In 14 random cases with no spin in the narrower cells, VASP's r²SCAN+rVV10 gave the saddles' heights over their two ends within 0.008 eV of this program's on average (1.0% of their mean size), and 0.04 eV at worst."], "search": "The learned potential PET-MAD relaxed 72 starts, and then 32 changes to the lowest. Another learned potential relaxed the lowest again. DFT relaxed 5 of the proposed structures.", "reaction": "2 H2O(g) + CH4(g) → HCOO* + 3.5 H2(g)", "its_energy_eV": {"covered": {"rev-vdW-DF2": 0.43, "r²SCAN+rVV10": 0.54, "optB88-vdW": 0.27, "RPBE": 1.54, "range": "1.27 eV, 183% of their mean size (0.27 eV without RPBE)", "signs": "agree"}, "clean": {"rev-vdW-DF2": -0.16, "r²SCAN+rVV10": -0.11, "optB88-vdW": -0.26, "RPBE": 0.98}}, "rise_from_the_clean_face_eV": {"rev-vdW-DF2": 0.58, "r²SCAN+rVV10": 0.65, "optB88-vdW": 0.53, "RPBE": 0.55, "range": "0.12 eV, 21% of their mean size (0.12 eV without RPBE)", "signs": "agree"}, "in_rev-vdW-DF2": {"bonded": "O to 1 Mo (×2)", "bonded_on_the_clean_face": "O to 2 Mo (×2); C to 2 Mo", "bonds_to_the_slab_Å": {"O1–Mo(s)": [2.12], "O4–Mo(s)": [2.13]}, "own_bonds_Å": {"O1–C2": 1.27, "C2–H3": 1.1, "C2–O4": 1.27}, "bader_charge_e": -0.7, "bader_charges_e": {"O1": -1.17, "C2": 1.56, "H3": 0.08, "O4": -1.17}, "work_function_eV": {"the_layer_alone": 4.43, "with_it": 4.22}, "wavenumbers_cm-1": "107 151 168 307 319 346 734 941 1307 1317 1488 2976", "to_the_nearest_spectators_Å": ["O1–Br(l) 3.07", "O4–Br(l) 3.25", "O4–Br(l) 3.38"], "structure_Å": "O1 0.00 0.00 2.15; C2 1.13 0.14 2.71; H3 1.16 0.10 3.82; O4 2.22 0.30 2.10; Mo(s) -0.35 0.18 0.07; Mo(s) 2.34 0.26 -0.03; Br(l) -2.47 1.82 2.01; Br(l) 4.86 -1.60 2.07; Br(l) 5.09 2.09 2.10"}, "run_times": ["a search for a fragment's layers with the learned potential PET-MAD (78 atoms): 1,186 s on 16 vCPUs (AMD EPYC).", "anneals by molecular dynamics, and relaxations with a learned potential, and not DFT (70 atoms): 137 s on one shared H100.", "relaxations with a learned potential, and not DFT, 2 runs (70 to 74 atoms): 1 to 2 s each on one shared H100.", "rev-vdW-DF2 relaxation of a slab in our DFT code, 10 runs (70 to 74 atoms): 35 to 146 s each on 16 vCPUs (AMD EPYC, Intel Xeon).", "rev-vdW-DF2 single point on a slab in our DFT code, with a search for lower electronic states, 3 runs (70 to 74 atoms): 38 to 556 s each on 16 vCPUs (AMD EPYC, Intel Xeon).", "a search for a fragment's poses with the learned potential PET-MAD (68 atoms): 319 s on 16 vCPUs (AMD EPYC).", "a search for a fragment's poses among spectators with the learned potential PET-MAD (74 atoms): 310 s on 16 vCPUs (AMD EPYC).", "r²SCAN+rVV10 single point on a slab in our DFT code, with a search for lower electronic states, 2 runs (70 to 74 atoms): 92 to 146 s each on 16 vCPUs (AMD EPYC).", "optB88-vdW single point on a slab in our DFT code, with a search for lower electronic states, 2 runs (70 to 74 atoms): 28 to 66 s each on 16 vCPUs (AMD EPYC).", "RPBE single point on a slab in our DFT code, with a search for lower electronic states, 2 runs (70 to 74 atoms): 28 to 38 s each on 16 vCPUs (AMD EPYC).", "rev-vdW-DF2 force constants of an adsorbate by finite differences in our DFT code (74 atoms): 551 s on 16 vCPUs (Intel Xeon)."]}